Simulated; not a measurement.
{"material": "amorphous SiO₂/largely crystalline HfO₂ with an oxide layer of Sc, at 3.6×10¹⁴ cations/cm²", "family": "thinner and thicker dipole layers between amorphous silica and largely crystalline hafnia", "design": {"dopant": "Sc", "codopant": null, "share": 50, "cations": 4}, "added_cations_1e14_per_cm2": {"Sc": 3.63}, "method": "Learned potentials made this structure. NEP89 quenched the two films, and PET-MAD relaxed them, and then, with every mass set to 25 u, melted the middle of the stack at 5000 K, held it at 3200 K for 4.5 ps, cooled it to 1400 K in 9 ps and then to 100 K, and relaxed it. r²SCAN at 500 eV (PAW, Γ point, dipole correction) then relaxed it for up to 12 steps, towards 0.12 eV/Å. Atoms tagged 0 stayed where the potentials put them, and those tagged 2 moved as one body. The undoped stacks' and crystalline oxides' values were calculated beforehand in the DFT code, with the same PAW files. A threshold shift is the vacuum step of a blank, which is the same stack with a layer of HfO₂, less this stack's. The blank's layer has as many cations as this one. What HSE06 adds to the blank is taken from a blank with eight. No cell was tested for whether bonds still join the silica to the hafnia.", "check_against_measurements": "At this dose the method failed its check. With La, Al and Y, mean shifts from the blank were 0.165 V off, where predicting no shift gives 0.166, though the three came out in the measured order. From the stack with no layer, which wasn't the check's zero, they were 0.05 V off. The measured values were interpolated or scaled from other doses, and the other elements and quantities are unchecked at this one. Measured with Sc alone, in other stacks: −0.05 V for a whole film of its oxide, with fixed charge taken out (Adachi et al., ECS Transactions 11(4), 157, 2007).", "limits": "There is no silicon channel, gate metal or fixed charge, and the layer was put at the interface by hand. The potentials have no explicit long-range electrostatics. PET-MAD's energies favour large dipoles more than r²SCAN's do, so it probably exaggerates differences between layers. The slab's free faces can set its gap. The melt's height is fixed by an assumed volume for each oxide, which the added thickness mostly repeats.", "note": "This is one small glass. Its step scatters from glass to glass by 0.6 to 1.2 V, depending on the layer, so only the mean of many is a prediction. A state's shares are as the DFT code divides it among the atoms, and another division would give other shares.", "zero_of_the_shifts": "The blank only adds HfO₂ to HfO₂, which should shift nothing, yet its vacuum step lies 0.21 ± 0.05 V from that of the stack with no layer, for an unknown cause. So the zero of these shifts is unsure by about that much, and those from the blank were mostly more negative than the measured ones. This layer's mean shift is negative from the blank and positive from the stack with no layer, so the calculation doesn't show which way it moves a threshold.", "threshold_shift_of_all_cells_V": {"mean": -0.007, "standard_error": 0.067, "cells": 128, "mean_from_the_stack_with_no_layer": 0.206}, "r2SCAN": {"vacuum_step_hafnia_less_silica_eV": -1.331, "slab_gap_eV": 4.193, "highest_filled_state_shares": {"O": 0.94, "Si": 0.0, "Hf": 0.06, "Sc": 0.0}, "lowest_empty_state_shares": {"O": 0.34, "Si": 0.02, "Hf": 0.34, "Sc": 0.31}, "threshold_shift_V": -0.554, "largest_force_left_eV_per_angstrom": 0.072, "dopants": {"Sc": {"effective_coordination_number": 4.3, "oxygen_bond_angstrom": 2.053, "share_of_its_oxygens_on_Si": 0.76, "share_of_its_oxygens_on_Hf": 0.29}}, "Si_O_Si_bridges": 42, "oxygens_on_one_Si": 12, "O_O_bonds": 0}, "structure_from_the_learned_potentials": {"cell_angstrom": [10.5, 10.5, 28.0], "elements": "O O Si O Si Si Si O O O O Si O O O O O O O Si O Si O Si O Si Si O O Si O Si O O O O O Si O O Si O Si Si O O Si O O O O Si Si O O O Si O Si O O O O O O O O Si O Si Si O Hf O O Hf O Hf O O Hf O Hf O O O O O Hf Hf O O Hf O O O O Hf O O Hf O O O O O O O Hf Hf O O O O Hf O Hf O Hf Hf O O Hf Hf Hf O O Hf O O Hf O Hf O O O O Hf O Hf O O O O O O Sc O Sc O Sc O Sc O", "tags": "0111000110110110100101010110110110111100010001011111101100011000100111012211111112222121122112112121121111221221212222211222112122222111221121211111111111", "positions_angstrom": [[1.367, 3.552, 9.057], [10.141, 3.504, 10.77], [6.759, 5.065, 9.623], [7.177, 3.321, 14.796], [2.68, 0.043, 7.262], [1.785, 3.06, 7.561], [7.221, 2.867, 5.946], [7.125, 0.465, 13.36], [8.829, 9.679, 11.186], [1.906, 1.447, 7.494], [8.115, 9.947, 15.477], [5.875, 6.519, 12.275], [5.672, 4.278, 8.649], [10.264, 10.025, 13.717], [6.022, 6.108, 10.671], [3.459, 10.0, 8.608], [3.235, 1.823, 13.882], [0.466, 3.497, 6.636], [2.461, 7.602, 8.588], [2.084, 2.778, 13.285], [6.526, 1.433, 5.544], [0.94, 9.35, 12.683], [8.234, 2.994, 7.298], [7.964, 0.191, 10.145], [9.153, 5.465, 6.568], [8.767, 3.4, 14.346], [0.045, 0.988, 14.504], [6.089, 9.77, 6.778], [6.918, 1.166, 10.842], [6.097, 1.123, 12.261], [8.081, 5.749, 8.886], [10.269, 10.2, 10.402], [2.148, 3.283, 11.719], [5.876, 3.805, 6.159], [2.347, 9.034, 13.32], [0.903, 10.495, 11.508], [8.658, 3.288, 12.762], [1.167, 3.969, 10.598], [10.291, 7.312, 7.881], [7.688, 7.738, 7.356], [4.943, 3.433, 7.469], [0.663, 2.011, 13.423], [8.811, 6.591, 7.689], [9.366, 3.856, 6.416], [3.839, 0.305, 6.114], [3.781, 8.382, 10.718], [5.399, 0.698, 6.511], [1.233, 5.594, 10.935], [9.288, 5.744, 11.796], [9.43, 4.754, 14.794], [6.587, 5.254, 13.054], [0.28, 6.4, 11.988], [8.865, 4.184, 11.444], [5.242, 8.067, 8.568], [7.528, 4.005, 10.581], [2.162, 3.995, 14.383], [3.756, 8.474, 9.14], [8.5, 3.417, 5.026], [6.584, 8.789, 7.946], [4.819, 0.202, 12.16], [0.286, 8.02, 11.928], [1.533, 9.385, 6.965], [3.312, 3.668, 7.259], [7.314, 9.8, 8.995], [9.208, 1.92, 14.947], [0.505, 9.265, 9.358], [5.182, 1.82, 7.701], [10.103, 6.246, 14.746], [0.801, 6.128, 13.532], [6.028, 3.907, 13.73], [1.046, 8.33, 8.144], [9.393, 0.863, 9.639], [8.401, 9.59, 21.44], [4.903, 0.526, 22.967], [4.618, 6.728, 18.803], [1.312, 0.095, 17.631], [1.389, 9.305, 19.347], [4.844, 5.26, 17.354], [5.145, 0.885, 15.679], [4.792, 9.291, 19.35], [10.228, 2.843, 18.793], [10.149, 5.458, 21.158], [1.397, 4.339, 21.444], [3.151, 0.202, 21.155], [3.15, 5.45, 21.149], [9.808, 1.077, 17.92], [10.151, 0.208, 21.147], [4.888, 4.123, 19.265], [1.466, 5.203, 17.327], [6.651, 6.926, 22.54], [1.399, 0.524, 22.968], [10.264, 9.084, 17.331], [4.916, 10.497, 17.66], [1.396, 2.966, 22.918], [4.724, 4.252, 14.632], [3.291, 6.129, 16.234], [4.896, 2.968, 22.922], [3.876, 2.483, 15.652], [3.149, 2.924, 20.962], [0.037, 3.887, 17.18], [6.49, 2.785, 18.726], [8.398, 5.778, 22.974], [0.455, 6.424, 16.079], [1.488, 4.124, 19.295], [1.437, 6.78, 18.633], [1.464, 1.562, 19.046], [10.15, 8.181, 20.961], [6.65, 8.179, 20.957], [6.657, 7.559, 18.72], [10.151, 6.928, 22.546], [4.9, 5.777, 22.963], [4.334, 6.609, 12.889], [10.151, 2.932, 20.96], [3.167, 1.331, 17.218], [3.151, 6.923, 22.536], [3.15, 8.176, 20.953], [10.152, 1.674, 22.542], [6.652, 0.207, 21.15], [6.651, 1.672, 22.545], [3.145, 2.665, 18.882], [7.083, 1.188, 17.52], [8.402, 0.525, 22.968], [1.4, 9.59, 21.439], [3.151, 1.673, 22.546], [10.155, 7.852, 18.913], [0.963, 0.69, 15.746], [8.4, 8.22, 22.913], [3.114, 8.062, 18.889], [4.9, 8.218, 22.911], [8.402, 2.966, 22.915], [4.9, 4.335, 21.443], [6.651, 5.454, 21.152], [8.401, 4.342, 21.445], [3.036, 3.837, 17.178], [5.764, 2.672, 12.72], [8.532, 6.796, 18.831], [1.402, 8.218, 22.912], [4.902, 9.589, 21.439], [3.136, 9.356, 17.36], [8.461, 10.122, 17.498], [1.402, 5.777, 22.969], [6.521, 9.108, 17.466], [6.645, 2.928, 20.964], [8.333, 3.561, 19.182], [6.456, 7.998, 12.673], [4.908, 1.476, 19.065], [3.095, 5.742, 14.295], [6.496, 6.22, 17.212], [8.16, 9.014, 13.625], [8.466, 9.31, 19.332], [4.194, 8.9, 12.483], [9.085, 7.397, 14.304], [7.068, 1.134, 15.281], [5.577, 3.348, 16.978]]}, "structure_after_r2SCAN": {"cell_angstrom": [10.5, 10.5, 28.0], "elements": "O O Si O Si Si Si O O O O Si O O O O O O O Si O Si O Si O Si Si O O Si O Si O O O O O Si O O Si O Si Si O O Si O O O O Si Si O O O Si O Si O O O O O O O O Si O Si Si O Hf O O Hf O Hf O O Hf O Hf O O O O O Hf Hf O O Hf O O O O Hf O O Hf O O O O O O O Hf Hf O O O O Hf O Hf O Hf Hf O O Hf Hf Hf O O Hf O O Hf O Hf O O O O Hf O Hf O O O O O O Sc O Sc O Sc O Sc O", "tags": "0111000110110110100101010110110110111100010001011111101100011000100111012211111112222121122112112121121111221221212222211222112122222111221121211111111111", "positions_angstrom": [[1.367, 3.552, 9.057], [10.146, 3.244, 10.792], [6.803, 4.977, 9.628], [7.152, 2.922, 14.827], [2.68, 0.043, 7.262], [1.785, 3.06, 7.561], [7.221, 2.867, 5.946], [7.12, 0.117, 13.38], [8.799, 9.43, 11.176], [1.906, 1.447, 7.494], [8.018, 9.415, 15.364], [5.807, 6.169, 12.364], [5.672, 4.278, 8.649], [10.189, 9.605, 13.712], [6.03, 5.896, 10.754], [3.459, 10.0, 8.608], [3.094, 1.388, 13.809], [0.466, 3.497, 6.636], [2.461, 7.602, 8.588], [1.996, 2.369, 13.173], [6.526, 1.433, 5.544], [0.91, 8.97, 12.728], [8.234, 2.994, 7.298], [7.956, 0.058, 10.234], [9.153, 5.465, 6.568], [8.705, 2.93, 14.288], [-0.029, 0.565, 14.493], [6.089, 9.77, 6.778], [6.87, 0.976, 10.945], [6.056, 0.792, 12.348], [8.081, 5.749, 8.886], [10.249, 10.045, 10.499], [2.11, 2.751, 11.581], [5.876, 3.805, 6.159], [2.308, 8.664, 13.392], [0.905, 10.164, 11.611], [8.535, 2.874, 12.697], [1.174, 3.694, 10.642], [10.291, 7.312, 7.881], [7.688, 7.738, 7.356], [4.943, 3.433, 7.469], [0.564, 1.641, 13.442], [8.811, 6.591, 7.689], [9.366, 3.856, 6.416], [3.839, 0.305, 6.114], [3.761, 8.257, 10.709], [5.399, 0.698, 6.511], [1.295, 5.238, 11.224], [9.295, 5.389, 11.955], [9.436, 4.262, 14.69], [6.454, 4.866, 13.132], [0.273, 6.048, 12.2], [8.85, 3.873, 11.469], [5.242, 8.067, 8.568], [7.577, 3.85, 10.5], [2.045, 3.721, 14.052], [3.756, 8.474, 9.14], [8.5, 3.417, 5.026], [6.584, 8.789, 7.946], [4.799, -0.146, 12.212], [0.242, 7.654, 11.983], [1.533, 9.385, 6.965], [3.312, 3.668, 7.259], [7.314, 9.8, 8.995], [9.107, 1.439, 14.9], [0.505, 9.265, 9.358], [5.182, 1.82, 7.701], [9.96, 5.792, 14.909], [0.742, 5.923, 13.789], [5.941, 3.535, 13.878], [1.046, 8.33, 8.144], [9.388, 0.782, 9.849], [8.278, 8.481, 21.225], [4.78, -0.583, 22.752], [4.588, 5.711, 18.664], [1.203, -0.884, 17.429], [1.291, 8.267, 19.107], [4.751, 4.312, 17.148], [5.112, -0.061, 15.509], [4.679, 8.246, 19.123], [10.101, 1.857, 18.587], [10.025, 4.349, 20.943], [1.273, 3.23, 21.229], [3.028, -0.907, 20.94], [3.026, 4.34, 20.934], [9.646, 0.12, 17.78], [10.028, -0.902, 20.932], [4.763, 3.089, 19.032], [1.339, 4.24, 17.248], [6.528, 5.816, 22.325], [1.276, -0.585, 22.753], [10.148, 8.204, 17.106], [4.815, 9.475, 17.478], [1.273, 1.857, 22.703], [4.648, 3.842, 14.828], [3.053, 5.404, 16.388], [4.772, 1.859, 22.707], [3.887, 1.535, 15.593], [3.025, 1.815, 20.747], [-0.088, 2.94, 16.984], [6.368, 1.784, 18.608], [8.275, 4.669, 22.759], [0.125, 5.716, 16.381], [1.382, 3.082, 19.082], [1.34, 5.709, 18.66], [1.349, 0.549, 18.833], [10.026, 7.072, 20.746], [6.526, 7.07, 20.742], [6.592, 6.575, 18.516], [10.027, 5.819, 22.331], [4.777, 4.667, 22.748], [4.256, 6.271, 12.936], [10.028, 1.822, 20.745], [3.122, 0.341, 17.038], [3.028, 5.814, 22.322], [3.027, 7.066, 20.738], [10.028, 0.565, 22.327], [6.528, -0.902, 20.935], [6.528, 0.563, 22.33], [3.034, 1.648, 18.683], [6.968, 0.222, 17.475], [8.278, -0.585, 22.753], [1.277, 8.48, 21.224], [3.027, 0.564, 22.331], [10.062, 6.807, 18.606], [0.888, 0.162, 15.71], [8.276, 7.111, 22.698], [3.014, 6.984, 18.629], [4.776, 7.108, 22.696], [8.279, 1.857, 22.7], [4.776, 3.226, 21.228], [6.528, 4.345, 20.937], [8.277, 3.232, 21.23], [2.942, 2.88, 16.968], [5.611, 2.286, 12.904], [8.436, 5.749, 18.605], [1.279, 7.109, 22.697], [4.778, 8.48, 21.224], [3.026, 8.37, 17.139], [8.332, 9.167, 17.331], [1.279, 4.668, 22.754], [6.425, 8.121, 17.22], [6.522, 1.818, 20.749], [8.216, 2.569, 19.015], [6.397, 7.634, 12.777], [4.781, 0.457, 18.899], [3.028, 5.33, 14.344], [6.398, 5.246, 16.981], [8.117, 8.571, 13.577], [8.311, 8.212, 19.109], [4.152, 8.57, 12.532], [8.942, 6.936, 14.457], [7.005, 0.64, 15.348], [5.532, 2.305, 16.748]]}, "run_times": ["melt and quench of 2 cells with the learned potential PET-MAD, 64 runs (154 atoms): 1,883 to 4,346 s each on 4 vCPUs (AMD EPYC, Intel Xeon).", "r²SCAN relaxation, 128 runs (154 atoms): 101 to 874 s each on 16 vCPUs (AMD EPYC, Intel Xeon).", "HSE06 single point, 4 runs (154 atoms): 328 to 434 s each on 16 vCPUs (AMD EPYC)."]}